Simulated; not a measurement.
{"title": "Dissociative adsorption, on bare monoclinic WO₃(001): WF₆ dissociates at its bond to F", "sort": "dissociative adsorption", "process": "Steps of this sort occur in chemical vapour and atomic layer deposition. These molecules and this surface are one of many combinations that were calculated for comparison, and need not be a working process.", "equation": "WF₆ → WF₅* + F*", "notation": "A star marks what is bound to the surface.", "surface": "bare monoclinic WO₃(001)", "molecules": ["WF₆, tungsten hexafluoride"], "series": [{"series": "on several surfaces: WF₆ dissociates at its bond to F", "what_changes": "the surface", "here": "bare monoclinic WO₃(001)"}], "method": {"slab": "The slab was cut from the bulk crystal, with 4 layers of octahedra, of which the lowest 2 are held. Half of the outer W keep their upright O. Its back is bare and relaxed. The cell has r²SCAN+rVV10's own lattice constants. The crystal's relaxed lattice is up to 2.5% from the measured one (Acta Cryst. B 25, 1420), and the slab's W planes lie 3 to 4% further apart than in that relaxed crystal. For this record DFT relaxed all but the 64 held atoms of the slab's 128 (W₃₂O₉₆), in a periodic cell of 10.42 by 10.42 Å at 90° (1.08 nm²) that is 32.5 Å high.", "dft": "Plane-wave PAW DFT in our DFT code, with a cutoff of 570 eV (around which the plane waves fade out), a 2×2 mesh of k-points shifted from Γ by 0.5 and 0.5 of a step, Gaussian smearing of 0.01 eV and a dipole correction. Each gas is one molecule in a box, at the same cutoff. Structures were converged on r²SCAN+rVV10's own forces, to 0.03 eV/Å unless a doubt says otherwise, by our optimiser, in which a learned potential only chooses the next point. Each energy is then a single point with a search for lower electronic states, magnetic ones included. The values in HSE06-D3(BJ), rev-vdW-DF2, RPBE and ωB97M-V are such single points on r²SCAN+rVV10's structures, and not those methods' own minima or saddles. RPBE has no dispersion term, so can put a state that dispersion binds, as it does a large adsorbed molecule, far too high.", "search": "Paths were searched with the potential PET-MAD (PET-MAD-S 1.6, learned from r²SCAN without spin), with D3(BJ) added. From 10 choices of reacting atoms it relaxed 250 poses with the bonds half made, tried to climb from 34 of them to saddles, and drove the bonds from 20 other starts, and found 18 paths, repeats included. The choices were of these sorts: with the molecule's W brought to an O atom bonded to one W, and its F to a W atom bonded to five O; with the molecule's W brought to an O atom bonded to two W, and its F to a W atom bonded to five O, across the bond between those; with the molecule's W brought to an O atom bonded to two W, and its F to a W atom bonded to five O. A second learned potential made 171 further searches for saddles and relaxed 200 poses of the adsorbed gas. 6 of the lowest paths were then tried in DFT. The record gives one that runs downhill from the gas if there is one, and otherwise the lowest, preferring those without side reactions. Each saddle has a negative curvature in DFT, and was followed down on both sides. A lower path, or another reaction altogether, may exist. Any barrier between the gas and the path's start wasn't searched for in DFT.", "zero_point_terms": "They are harmonic, from the vibrations of 15 atoms at and around the reacting bonds, with all the others held. Each is for r²SCAN+rVV10's own states, and needn't suit a method whose value is between others.", "warnings": "The optimiser's points go through the program's interface for dynamics, which can warn of a trajectory's energy whenever the search jumps to an unrelated structure. A real change of electronic state at a given structure shows against its single point, and is then listed as a doubt."}, "known_errors": ["This sort of step missed our check against measurements. Against 2 measured activation energies of water's and methanol's sticking on Si(001), with zero-point terms added, r²SCAN+rVV10 was off by 0.45 eV on average (123% of their mean size), and too low in each. On the same structures the error was 0.27 eV (74%) in HSE06-D3(BJ), 0.33 eV (92%) in rev-vdW-DF2, 0.15 eV (40%) in RPBE. An apparent activation energy of sticking is only a rough measure of the saddle's energy from the gas. No precursor was checked.", "In 97 random steps of this kind, searched with one potential, a second search with twice the tries found a path more than 0.1 eV lower, or one with no barrier, in 16, where barriers averaged 0.9 eV. Three slower ones hadn't ended, and neither search can find a mechanism that wasn't among its routes.", "On our structures, mostly of non-metals, VASP's single points repeated 133 of r²SCAN+rVV10's barriers to 0.008 eV on average (1% of their mean size), and 159 reaction energies to 0.012 eV (1%). A finer k-mesh moved such values by under 0.01 eV on average (under 1%), and by 0.17 eV at most.", "Energies are electronic ones, extrapolated to no smearing, with no zero-point, thermal or entropy terms and no spin–orbit coupling. They hold for this slab and coverage, and the slab's size wasn't varied for this case."], "doubts": ["Some of these results are doubtful; see the notes after them."], "reacting_bonds": {"site_and_mechanism": "with the molecule's W brought to an O atom bonded to one W, and its F to a W atom bonded to five O", "bonds_to_form": ["W129–O127", "F130–W110"], "bonds_to_break": ["W129–F130"]}, "outcome": "One saddle was found on the path.", "values": [{"quantity": "barrier", "definition": "The energy of the saddle less that of the adsorbed complex. The path itself starts 0.07 eV above the latter, and no barrier between those two was calculated.", "eV": {"r²SCAN+rVV10": 0.42, "HSE06-D3(BJ)": 0.75, "rev-vdW-DF2": 0.56, "RPBE": 0.98, "ωB97M-V": 0.52}, "agreement": "The slab's 4 methods with dispersion span 0.33 eV, or 79% of r²SCAN+rVV10's value.", "zero_point_term_to_add_eV": {"r²SCAN+rVV10": 0.02}}, {"quantity": "saddle's energy from the gas", "definition": "The energy of the saddle less that of the reactants apart. It's negative where the saddle lies below the gas's level.", "eV": {"r²SCAN+rVV10": -0.26, "HSE06-D3(BJ)": 0.07, "rev-vdW-DF2": 0.11, "RPBE": 1.32, "ωB97M-V": -0.12}, "agreement": "The slab's 4 methods with dispersion disagree on the sign, and span 0.37 eV, or 142% of r²SCAN+rVV10's value. RPBE, without dispersion, has the opposite sign to r²SCAN+rVV10.", "zero_point_term_to_add_eV": {"r²SCAN+rVV10": 0.04}}, {"quantity": "reverse barrier", "definition": "The energy of the saddle less that of the path's end.", "eV": {"r²SCAN+rVV10": 0.32, "HSE06-D3(BJ)": 0.38, "rev-vdW-DF2": 0.4, "RPBE": 0.52, "ωB97M-V": 0.34}, "agreement": "The slab's 4 methods with dispersion span 0.08 eV, or 25% of r²SCAN+rVV10's value.", "zero_point_term_to_add_eV": {"r²SCAN+rVV10": 0.01}}, {"quantity": "largest rise", "definition": "Each method's own largest rise from one state to a later one, between the reactants and the products, among the states that it calculated. In r²SCAN+rVV10 it's from the adsorbed complex to the saddle.", "eV": {"r²SCAN+rVV10": 0.42, "HSE06-D3(BJ)": 0.75, "rev-vdW-DF2": 0.56, "RPBE": 1.32, "ωB97M-V": 0.52}, "agreement": "The slab's 4 methods with dispersion span 0.33 eV, or 79% of r²SCAN+rVV10's value.", "zero_point_term_to_add_eV": {"r²SCAN+rVV10": 0.02}}, {"quantity": "adsorption energy", "definition": "The energy of the adsorbed complex less that of the reactants apart. It's negative where the gas binds, before it reacts. Only places near the reacting sites were searched.", "eV": {"r²SCAN+rVV10": -0.68, "HSE06-D3(BJ)": -0.68, "rev-vdW-DF2": -0.45, "RPBE": 0.33, "ωB97M-V": -0.64}, "agreement": "The slab's 4 methods with dispersion agree on the sign, and span 0.23 eV, or 34% of r²SCAN+rVV10's value. RPBE, without dispersion, has the opposite sign to r²SCAN+rVV10.", "zero_point_term_to_add_eV": {"r²SCAN+rVV10": 0.02}}, {"quantity": "reaction energy", "definition": "The energy of the path's end less that of the reactants apart. It's negative where the step releases energy. The product is the minimum in which this path ends, and may not be the lowest.", "eV": {"r²SCAN+rVV10": -0.58, "HSE06-D3(BJ)": -0.3, "rev-vdW-DF2": -0.29, "RPBE": 0.79, "ωB97M-V": -0.46}, "agreement": "The slab's 4 methods with dispersion agree on the sign, and span 0.29 eV, or 50% of r²SCAN+rVV10's value. RPBE, without dispersion, has the opposite sign to r²SCAN+rVV10.", "zero_point_term_to_add_eV": {"r²SCAN+rVV10": 0.03}}, {"quantity": "reaction energy to the lowest product found", "definition": "The same equation's energy, to the lowest product of a separate search over sites and conformers, which a learned potential proposed and DFT relaxed. No path to that product was calculated. This case's series take this value. Its route or site, before it relaxed: with the molecule's W brought to an O atom bonded to one W, and its F to a W atom bonded to five O. In it W110 is bonded to O94, O114, O103, F130, O119 and O111; O127 is bonded to W129 and W115; W129 is bonded to F132, O127, F133, F131, F134 and F135; F130 is bonded to W110. It's the lower of the two in r²SCAN+rVV10, but in RPBE the product of the plain reaction energy lies lower.", "eV": {"r²SCAN+rVV10": -0.97, "HSE06-D3(BJ)": -0.49, "rev-vdW-DF2": -0.57, "RPBE": 0.88, "ωB97M-V": -0.81}, "agreement": "The slab's 4 methods with dispersion agree on the sign, and span 0.48 eV, or 49% of r²SCAN+rVV10's value. RPBE, without dispersion, has the opposite sign to r²SCAN+rVV10."}], "rate_constants": {"about": "log₁₀ of rates in s⁻¹ over one saddle at one site, by harmonic transition-state theory. Each takes its method's energies, and r²SCAN+rVV10's quantum vibrations of the atoms that the zero-point terms cover, with those under 50 cm⁻¹ raised to that. The spread is that of the methods with dispersion. It isn't the whole error, since tunnelling, other paths, anharmonic motion and the other atoms' entropy are left out. None is given where a barrier is too low for the theory, or from a molecule that the method binds by under 3kT. They haven't been checked against measurements, and aren't rates of growth or etching.", "tables": [{"of": "From the gas over the saddle. It's for a free site and an ideal gas at 1 Torr, and holds while adsorbed molecules mostly desorb again. None is given where they would mostly fill the site.", "rates": [{"celsius": 100, "log10_per_second": {"r²SCAN+rVV10": 2.5, "HSE06-D3(BJ)": -1.9, "rev-vdW-DF2": -2.4, "RPBE": -18.7, "ωB97M-V": 0.7}, "spread_in_decades": 4.9}, {"celsius": 200, "log10_per_second": {"r²SCAN+rVV10": 2.0, "HSE06-D3(BJ)": -1.5, "rev-vdW-DF2": -1.9, "RPBE": -14.8, "ωB97M-V": 0.5}, "spread_in_decades": 3.9}, {"celsius": 300, "log10_per_second": {"r²SCAN+rVV10": 1.7, "HSE06-D3(BJ)": -1.2, "rev-vdW-DF2": -1.5, "RPBE": -12.2, "ωB97M-V": 0.4}, "spread_in_decades": 3.2}, {"celsius": 400, "log10_per_second": {"r²SCAN+rVV10": 1.5, "HSE06-D3(BJ)": -1.0, "rev-vdW-DF2": -1.3, "RPBE": -10.3, "ωB97M-V": 0.4}, "spread_in_decades": 2.8}]}, {"of": "From the adsorbed complex over the saddle. The molecule can desorb instead, so this doesn't rank gases by how readily they react.", "rates": [{"celsius": 100, "log10_per_second": {"r²SCAN+rVV10": 5.3, "HSE06-D3(BJ)": 0.9, "rev-vdW-DF2": 3.5, "RPBE": null, "ωB97M-V": 4.0}, "spread_in_decades": 4.4}, {"celsius": 200, "log10_per_second": {"r²SCAN+rVV10": 6.5, "HSE06-D3(BJ)": 3.0, "rev-vdW-DF2": 5.1, "RPBE": null, "ωB97M-V": 5.5}, "spread_in_decades": 3.5}, {"celsius": 300, "log10_per_second": {"r²SCAN+rVV10": 7.3, "HSE06-D3(BJ)": 4.4, "rev-vdW-DF2": 6.1, "RPBE": null, "ωB97M-V": 6.5}, "spread_in_decades": 2.9}, {"celsius": 400, "log10_per_second": {"r²SCAN+rVV10": 7.8, "HSE06-D3(BJ)": 5.4, "rev-vdW-DF2": 6.9, "RPBE": null, "ωB97M-V": 7.1}, "spread_in_decades": 2.4}]}, {"of": "Backwards from the path's end over the saddle.", "rates": [{"celsius": 100, "log10_per_second": {"r²SCAN+rVV10": 7.5, "HSE06-D3(BJ)": 6.7, "rev-vdW-DF2": 6.4, "RPBE": 4.7, "ωB97M-V": 7.2}, "spread_in_decades": 1.1}, {"celsius": 200, "log10_per_second": {"r²SCAN+rVV10": 8.4, "HSE06-D3(BJ)": 7.8, "rev-vdW-DF2": 7.6, "RPBE": 6.2, "ωB97M-V": 8.2}, "spread_in_decades": 0.8}, {"celsius": 300, "log10_per_second": {"r²SCAN+rVV10": 9.0, "HSE06-D3(BJ)": 8.5, "rev-vdW-DF2": 8.3, "RPBE": 7.2, "ωB97M-V": 8.8}, "spread_in_decades": 0.7}, {"celsius": 400, "log10_per_second": {"r²SCAN+rVV10": 9.4, "HSE06-D3(BJ)": 9.0, "rev-vdW-DF2": 8.8, "RPBE": 7.9, "ωB97M-V": 9.2}, "spread_in_decades": 0.6}]}]}, "notes": ["HSE06-D3(BJ)'s values are less sure, since the program warned of the surface before the step, the saddle, the path's end and the adsorbed complex (dispersion reference change)."], "states": {"about": "All of these are r²SCAN+rVV10's, unless a key names another method. An atom's number is its place in the cell, and a bonded neighbour is any atom within about 1.3 times the sum of the covalent radii, which at a saddle can be a mere contact. Energies count from the surface before the step, with any arriving gas far away. An imaginary wavenumber is from DFT's curvature along a direction that the optimiser's model gave, so its size is a lower limit. A slab's gap and edges are those of the whole thin slab at its k-points, surface states and underside included, so they aren't the material's own. Those points omit Γ, so they can overstate even the slab's gap, and serve only to compare states. Where a molecule has no bound empty level, its LUMO is a state of its box. The dipole is the whole cell's, and is positive where its positive end is on top.", "in_order": [{"state": "the surface before the step", "is": "a minimum", "bonded_neighbours_Å": {"W110": "O94 1.73, O111 1.85, O119 1.86, O103 1.90, O114 1.92", "O127": "W115 1.69"}, "bader_charges_e": {"W110": 3.13, "O127": -0.79}, "gap_eV": {"r²SCAN+rVV10": 2.05, "HSE06-D3(BJ)": 2.95}, "band_edges_from_the_vacuum_eV": {"r²SCAN+rVV10": {"highest_filled": -8.37, "lowest_empty": -6.32}, "HSE06-D3(BJ)": {"highest_filled": -9.12, "lowest_empty": -6.17}}, "dipole_e_Å": -0.01}, {"state": "the arriving gas", "is": "a molecule of WF₆", "lengths_Å": {"W129–F130": 1.84}, "bonded_neighbours_Å": {"W129": "F135 1.84, F134 1.84, F133 1.84, F130 1.84, F131 1.84, F132 1.84", "F130": "W129 1.84"}, "bader_charges_e": {"W129": 3.51, "F130": -0.58}, "homo_lumo_gap_eV": {"r²SCAN+rVV10": 5.94, "HSE06-D3(BJ)": 7.39}}, {"state": "the adsorbed complex", "is": "a minimum off the path, the lowest that was found with the gas whole, which may lie at another site", "energy_eV": -0.68, "lengths_Å": {"W129–F130": 1.89, "F130–W108": 2.43, "W129–W108": 4.1}, "bonded_neighbours_Å": {"W108": "O96 1.73, O102 1.85, O106 1.89, O122 1.89, O124 1.92, F130 2.43", "W129": "F131 1.82, F135 1.83, F134 1.83, F133 1.83, F132 1.83, F130 1.89", "F130": "W129 1.89, W108 2.43"}, "bader_charges_e": {"W108": 3.15, "W129": 3.5, "F130": -0.66, "sum over the atoms from the gas": 0.0}, "gap_eV": {"r²SCAN+rVV10": 2.06, "HSE06-D3(BJ)": 2.96}, "dipole_e_Å": 0.32, "other_bonds_since_the_reactants": "W108–F130 formed"}, {"state": "the path's start", "is": "a minimum", "energy_eV": -0.61, "lengths_Å": {"W129–O127": 2.13, "F130–W110": 2.22, "W129–F130": 2.02}}, {"state": "the saddle", "is": "a saddle", "energy_eV": -0.26, "lengths_Å": {"W129–O127": 1.9, "F130–W110": 1.95, "W129–F130": 2.76}, "angles_deg": {"F130–W129–O127": 77, "W129–F130–W110": 145}, "imaginary_wavenumber_per_cm": 47, "bonded_neighbours_Å": {"W110": "O94 1.78, O114 1.83, O119 1.84, O103 1.98, O111 2.03, F130 1.95", "O127": "W115 1.85, W129 1.90", "W129": "F135 1.83, F134 1.84, F131 1.85, F132 1.85, F133 1.86, O127 1.90", "F130": "W110 1.95"}, "bader_charges_e": {"W110": 3.23, "O127": -1.06, "W129": 3.44, "F130": -0.69, "sum over the atoms from the gas": -0.15}, "gap_eV": {"r²SCAN+rVV10": 2.0, "HSE06-D3(BJ)": 2.89}, "dipole_e_Å": -0.29}, {"state": "the path's end", "is": "a minimum", "energy_eV": -0.58, "lengths_Å": {"W129–O127": 1.88, "F130–W110": 1.91, "W129–F130": 3.57}, "bonded_neighbours_Å": {"W110": "O94 1.79, O114 1.83, O119 1.84, O103 2.00, O111 2.05, F130 1.91", "O127": "W129 1.88, W115 1.88", "W129": "F134 1.83, F135 1.84, F131 1.84, F133 1.85, F132 1.86, O127 1.88", "F130": "W110 1.91"}, "bader_charges_e": {"W110": 3.23, "O127": -1.06, "W129": 3.46, "F130": -0.66, "sum over the atoms from the gas": -0.14}, "gap_eV": {"r²SCAN+rVV10": 2.0, "HSE06-D3(BJ)": 2.9}, "dipole_e_Å": -0.28}]}, "structures": {"about": "Positions in Å of the reacting groups and the atoms that hold them, with the vacuum along +z. The slab is periodic in its plane, so two bonded atoms may be printed a cell apart. The minima and saddles are r²SCAN+rVV10's.", "the path's start": "O94 9.38 0.53 17.74; O103 8.27 2.34 19.53; W110 9.52 0.92 19.43; O111 10.94 2.08 19.32; O114 8.05 -0.19 20.11; W115 12.06 3.55 19.99; O119 10.63 -0.50 19.99; O127 11.56 3.29 21.65; W129 10.75 2.07 23.20; F130 9.72 1.52 21.56; F131 10.27 2.31 24.97; F132 12.27 2.82 23.92; F133 12.02 0.95 22.42; F134 9.55 3.45 22.99; F135 10.02 0.45 23.65", "the saddle": "O94 9.45 0.60 17.75; O103 8.35 2.40 19.44; W110 9.45 0.75 19.52; O111 11.03 2.02 19.41; O114 7.95 -0.21 19.95; W115 11.94 3.52 19.84; O119 10.62 -0.62 19.91; O127 11.67 3.41 21.67; W129 11.26 2.46 23.26; F130 9.61 1.31 21.38; F131 11.27 3.63 24.69; F132 13.06 2.57 23.69; F133 11.88 0.94 22.39; F134 9.61 3.24 23.00; F135 10.44 1.21 24.32", "the path's end": "O94 9.43 0.60 17.74; O103 8.35 2.40 19.44; W110 9.44 0.73 19.52; O111 11.03 2.01 19.35; O114 7.93 -0.21 19.95; W115 11.93 3.49 19.79; O119 10.61 -0.64 19.89; O127 11.71 3.36 21.65; W129 12.24 2.74 23.34; F130 9.65 1.31 21.33; F131 12.25 4.45 24.01; F132 14.00 2.95 22.82; F133 12.28 1.01 22.68; F134 10.50 2.53 23.89; F135 12.85 2.09 24.95"}, "notes_on_the_results": {"doubts": ["The program warned of the lowest product in HSE06-D3(BJ) (dispersion reference change)."]}, "run_times": ["search for the step's paths with the learned potential PET-MAD and D3(BJ) (135 atoms): 9,707 s on 16 vCPUs (AMD EPYC).", "first guesses at the step's saddles with the learned potential PET-MAD and D3(BJ) (135 atoms): 605 s on 16 vCPUs (AMD EPYC).", "searches for saddles and their ends with a learned potential, and not DFT, 3 runs (135 atoms): 53 to 345 s each on one shared H100.", "turning groups about their bonds, with no energies: 2 s on 4 vCPUs (AMD EPYC).", "relaxations with a learned potential, and not DFT, 2 runs (135 atoms): 35 to 48 s each on one shared H100.", "checks of the proposed structures with the learned potential PET-MAD and D3(BJ), 2 runs (135 atoms): 34 to 1,596 s each on 8 vCPUs (AMD EPYC, Intel Xeon).", "r²SCAN+rVV10 relaxation in our DFT code, with the learned potential PET-MAD choosing the steps, 10 runs (128 to 135 atoms): 144 to 960 s each on 16 vCPUs (AMD EPYC, Intel Xeon).", "r²SCAN+rVV10 single point in our DFT code, with a search for lower electronic states, 13 runs (128 to 135 atoms): 245 to 628 s each on 16 vCPUs (AMD EPYC, Intel Xeon, Intel Xeon 6975P-C).", "r²SCAN+rVV10 relaxation of a molecule in our DFT code, with the learned potential PET-MAD choosing the steps (7 atoms): 19 s on 8 vCPUs (AMD EPYC).", "r²SCAN+rVV10 single point of a molecule in our DFT code, with a search for lower electronic states (7 atoms): 31 s on 8 vCPUs (AMD EPYC).", "r²SCAN+rVV10 search for saddles and their ends in our DFT code, with the learned potential PET-MAD choosing the steps (135 atoms): 22,225 s on 16 vCPUs (Intel Xeon).", "search for the lowest product with the learned potential PET-MAD and D3(BJ) (135 atoms): 892 s on 16 vCPUs (AMD EPYC).", "rev-vdW-DF2 single point in our DFT code, with a search for lower electronic states, 2 runs (128 to 135 atoms): 185 to 277 s each on 16 vCPUs (Intel Xeon).", "RPBE single point in our DFT code, with a search for lower electronic states, 2 runs (128 to 135 atoms): 155 to 188 s each on 16 vCPUs (AMD EPYC, Intel Xeon).", "HSE06-D3(BJ) single point in our DFT code, with a search for lower electronic states, 2 runs (128 to 135 atoms): 34 to 37 s each on one H100.", "ωB97M-V single point in our DFT code, with a search for lower electronic states, 2 runs (128 to 135 atoms): 99 to 111 s each on one H100.", "rev-vdW-DF2 single point of a molecule in our DFT code, with a search for lower electronic states (7 atoms): 14 s on 8 vCPUs (AMD EPYC).", "RPBE single point of a molecule in our DFT code, with a search for lower electronic states (7 atoms): 11 s on 8 vCPUs (AMD EPYC).", "HSE06-D3(BJ) single point of a molecule in our DFT code, with a search for lower electronic states (7 atoms): 12 s on one H200.", "ωB97M-V single point of a molecule in our DFT code, with a search for lower electronic states (7 atoms): 14 s on one H200.", "rev-vdW-DF2 single points on 3 structures in our DFT code, with a search for lower electronic states (135 atoms): 1,373 s on 16 vCPUs (Intel Xeon).", "RPBE single points on 3 structures in our DFT code, with a search for lower electronic states (135 atoms): 681 s on 16 vCPUs (Intel Xeon).", "HSE06-D3(BJ) single points on 3 structures in our DFT code, with a search for lower electronic states (135 atoms): 109 s on one H100.", "ωB97M-V single points on 3 structures in our DFT code, with a search for lower electronic states (135 atoms): 329 s on one H100.", "r²SCAN+rVV10 force constants by finite differences in our DFT code, 4 runs (128 to 135 atoms): 1,186 to 3,789 s each on 16 vCPUs (AMD EPYC, Intel Xeon).", "r²SCAN+rVV10 force constants by finite differences in our DFT code (7 atoms): 131 s on 8 vCPUs (AMD EPYC)."]}